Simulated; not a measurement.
{"formula": "CdZn4O5", "space_group": "I-4m2", "property": "Seebeck coefficient against doping and temperature", "of": {"carriers": "holes"}, "method": {"name": "Boltzmann equation at a constant relaxation time, on r²SCAN's bands with spin–orbit coupling", "program": "The DFT code and BoltzTraP2 26.3.1", "known_error": "In our tests on 18 doped crystals with gaps under 1 eV in r²SCAN, it missed 76 measured coefficients by 24 μV/K in the median, and nine in ten by under 100. Our checks add no k-points between the lines that a note describes, so a value can occasionally be off by several times what they show, above all where many bands cross near an edge, as in a supercell."}, "notes": ["Each mass is that of one parabolic band with as many holes and the same conductivity or Seebeck coefficient. Those are of the holes alone, and count the undoped crystal's own among them.", "The values without an axis are for grains of all orientations side by side.", "While one sign of carrier conducts, the coefficient depends on how the relaxation time changes with energy, and not on its length. The second set of values has scattering in proportion to the density of states, which in doped crystals missed measurements by more, nearly always falling short, and sometimes had the wrong sign.", "Doping only moves the Fermi level in the static crystal's bands, which is crude at 10²¹ per cm³. Phonon drag and polarons are left out, and whether the crystal can be so doped or so heated isn't calculated.", "The remaining notes are on the crystal's structure and ground state.", "The gap of an oxide of Zn, Cd, In or tetravalent Sn in r²SCAN is often half the real one."], "caution": "Some of these results are doubtful; see the notes after them.", "structure": {"cell": {"a": 3.276, "c": 23.46}, "sites": [["Cd", "2a", 0, 0, 0], ["Zn", "4e", 0, 0, 0.2028], ["Zn", "4e", 0, 0, 0.3914], ["O", "2c", 0, 0.5, 0.25], ["O", "4f", 0, 0.5, 0.0615], ["O", "4f", 0, 0.5, 0.6557]], "relaxed_in": "r²SCAN", "starting_structure": "a calculated one, made by putting other elements into a structure from the Materials Project or the Crystallography Open Database and relaxing it with the learned potential PET-OMat"}, "values": {"net_doping_per_cm3": [1e+18, 1e+19, 1e+20, 1e+21], "seebeck_coefficient_microvolt_per_K": {"300 K": [673, 476, 286, 116], "600 K": [711, 568, 371, 181], "900 K": [-235, 481, 418, 227]}, "seebeck_coefficient_with_scattering_by_density_of_states_microvolt_per_K": {"300 K": [540, 346, 180, 98], "600 K": [-489, 446, 311, 149], "900 K": [-378, -458, 239, 186]}, "seebeck_coefficient_by_axis_microvolt_per_K": {"a": {"300 K": [678, 481, 293, 126], "600 K": [724, 576, 379, 188], "900 K": [-209, 501, 424, 231]}, "c": {"300 K": [663, 465, 272, 89], "600 K": [674, 544, 347, 159], "900 K": [-289, 419, 400, 213]}}, "conductivity_over_relaxation_time_1e18_per_ohm_m_s": {"300 K": [0.013, 0.13, 1.2, 11], "600 K": [0.012, 0.11, 1.1, 11], "900 K": [0.1, 0.12, 1.1, 11]}, "conductivity_over_relaxation_time_by_axis_1e18_per_ohm_m_s": {"a": {"300 K": [0.013, 0.13, 1.3, 12], "600 K": [0.013, 0.13, 1.3, 13], "900 K": [0.11, 0.14, 1.3, 13]}, "c": {"300 K": [0.012, 0.12, 1.2, 9.4], "600 K": [0.0095, 0.091, 0.89, 7.9], "900 K": [0.098, 0.094, 0.78, 7.3]}}, "undoped_seebeck_coefficient_microvolt_per_K": {"600 K": -488, "900 K": -316}, "undoped_seebeck_coefficient_with_scattering_by_density_of_states_microvolt_per_K": {"600 K": -540, "900 K": -340}, "undoped_seebeck_coefficient_by_axis_microvolt_per_K": {"a": {"600 K": -476, "900 K": -303}, "c": {"600 K": -512, "900 K": -341}}, "undoped_conductivity_over_relaxation_time_1e18_per_ohm_m_s": {"600 K": 0.0084, "900 K": 0.15}, "undoped_conductivity_over_relaxation_time_by_axis_1e18_per_ohm_m_s": {"a": {"600 K": 0.0084, "900 K": 0.15}, "c": {"600 K": 0.0083, "900 K": 0.14}}, "undoped_carriers_of_each_sign_per_cm3": {"600 K": 5.2e+16, "900 K": 1e+18}, "fermi_level_below_the_valence_band_top_eV": {"300 K": [-0.12, -0.06, 0.0, 0.09], "600 K": [-0.32, -0.2, -0.07, 0.07], "900 K": [-0.49, -0.35, -0.17, 0.03]}, "conductivity_mass_in_electron_masses": {"300 K": [2.2, 2.2, 2.3, 2.5], "600 K": [2.5, 2.5, 2.5, 2.6], "900 K": [2.6, 2.6, 2.6, 2.6]}, "seebeck_mass_in_electron_masses": {"300 K": [4.0, 4.1, 4.2, 4.3], "600 K": [4.1, 4.1, 4.1, 4.1], "900 K": [4.1, 4.1, 4.1, 4.0]}, "highest_power_factor_over_relaxation_time_1e10_W_per_m_K2_s": {"300 K": 16, "600 K": 36, "900 K": 56}, "doping_at_that_power_factor_per_cm3": {"300 K": 6e+20, "600 K": 1e+21, "900 K": 1e+21}, "seebeck_coefficient_at_that_power_factor_microvolt_per_K": {"300 K": 152, "600 K": 181, "900 K": 227}, "gap_of_these_bands_eV": 0.7}, "ground_state": {"method": "r²SCAN", "program": "dft", "energy_above_hull_meV_per_atom": 38, "magnetic_order": "none"}, "notes_on_the_results": {"notes": ["The undoped crystal's own electrons and holes change the coefficient by 10 μV/K or more up to 10¹⁸ per cm³ at 600 K and up to 10¹⁹ at 900 K, and the second set's often at heavier doping and lower temperature too. Those values, of which some even have their sign reversed, hang on the gap, and on giving electrons and holes the same relaxation time. r²SCAN usually makes a gap too narrow. HSE06 gives these bands a gap of 1.88 eV.", "The bands have a gap of 0.70 eV, against a gap of 0.72 eV without spin–orbit coupling.", "Within 0.3 eV of their top, the valence bands have maxima at Γ (one valley), at Γ (one valley, 0.03 eV lower), at Γ (one valley, 0.08 eV lower), at a point near k = (0.05, 0.05, 1) (one valley, with one spin, 0.19 eV lower) and further off at other points. Here k is in the reciprocal axes of the conventional cell. Valleys with a barrier of under 15 meV between them count as one. Where the coupling parts the spins, a valley that is named for a point may lie beside it. Where two bands cross, the interpolation can make the crossing look like a valley.", "The sums count the calculated bands' states within 1.2 eV of the band edges, with BoltzTraP2's limit on the Fermi function's argument (fd._FD_XMAX) set to 60. For the second set, our script finds the mean squared velocity at each energy in bins of 0.005 meV, on up to eight randomly shifted k-meshes.", "BoltzTraP2 interpolated the bands from 374 k-points that symmetry leaves distinct, and misses further points near the edges by about 1 meV. The crystal's lattice planes lie up to 11.7 Å apart, so each k-point near a band edge was put on a line of 16 across the zone, at right angles to those planes. As a check, the sums were repeated with lines of half as many, and with a Fourier series that is smoother from one line to the next, each time with other random shifts. That changes the given tables of Seebeck coefficients and conductivities by 2% or less, with a coefficient's size taken as at least 86 μV/K and at most 500.", "The undoped values hang on the gap, and the coefficient above all on the assumption that electrons and holes have the same relaxation time. At 600 K they hold only for a perfect crystal, since a real one's defects can outnumber so few carriers. At 300 K so few carriers cross the gap that they aren't given.", "The highest power factor is sought among the dopings of 10¹⁷ to 10²¹ per cm³ that give the coefficient the carriers' own sign, and leave the Fermi level within 0.5 eV of the gap. At 600 and 900 K it is still rising at one of those limits."]}, "run_times": {"this_property": ["r²SCAN+SOC single point with band energies, 4 runs (10 atoms, 243 k-points): from 15 s (bands at 16 k-points) to 22 s (bands at 63 k-points) on 16 vCPUs (AMD EPYC), summing to 74 s.", "r²SCAN+SOC single point with band energies, 2 runs (10 atoms, 243 k-points, bands at 141 k-points): 1.9 to 3.4 min each on 4 vCPUs (Intel Xeon).", "BoltzTraP2, band interpolation and Boltzmann transport, 3 runs (10 atoms, 16 bands): from 29 s to 40 s (both of those: 374 irreducible k-points) on 4 vCPUs (AMD EPYC), summing to 1.8 min.", "BoltzTraP2, band interpolation and search for valleys (10 atoms, 16 bands, 98 irreducible k-points): 14 s on 4 vCPUs (AMD EPYC).", "Together these used 49 vCPU-minutes."]}}